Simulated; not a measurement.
{"formula": "Rb3Ba2UTe6", "space_group": "C2/m", "property": "magnetic ground state among collinear orders", "method": {"name": "r²SCAN+rVV10", "program": "dft", "known_error": "On compounds of Ce, Yb and the actinides in our tests, it told rightly whether a magnet has a net moment or is an antiferromagnet in 29 of 41, and gave moments to 30 of 43 that have no magnetic order. Its competing phases and elements may have used any of our builds. Put on one zero, their energies agreed within 0.13 meV per atom in nine of ten, but about one magnetic run in fifty ended in another state."}, "notes": ["The moments are spins alone, and a site's is that within a sphere whose radius is about 0.4 of its atom's shortest bond.", "A label such as Te1 counts that element's sites, in the structure's order.", "The values with spin–orbit coupling rest on a further run, with no atom moved and the spins started along c. All the others leave it out. A small change in an actinide's spin doesn't show that the coupling matters little.", "A partly filled 5f shell has several states in r²SCAN, and a calculation can end in one that is up to 0.1 eV per atom above the lowest, with another gap and another ranking of the magnetic orders.", "The moments on uranium are the spins alone, without the orbital moment, which opposes the spin and is usually as large or larger. The real moments on uranium, and their order, may be quite different, or they may vanish.", "With moments on an open 5f shell, the gap in r²SCAN+rVV10 was typically one to two thirds of HSE06's in our tests, both without spin–orbit coupling, which may narrow them."], "caution": "Some of these results are doubtful; see the notes after them.", "values": {"magnetic_order": "antiferromagnetic", "kind_of_order_is_decided_in_this_method": true, "net_moment_μB_per_formula_unit": 0.0, "site_moments_μB": {"U": [1.7, -1.7], "Te1": [0.07, -0.07], "Te2": [0.07, -0.07]}, "with_spin_orbit": {"sizes_of_spin_moments_μB": {"U": 1.52}}, "without_it_on_the_same_k_points": {"sizes_of_spin_moments_μB": {"U": 1.7}}, "list_of_orders": [{"order": "the ground state's order (spins opposed in all of the U–U pairs at 8.40 Å and all at 8.78 Å)", "energy_meV_per_magnetic_atom": -5.4}, {"order": "spins opposed in half of the U–U pairs at 8.40 Å and all at 8.78 Å", "energy_meV_per_magnetic_atom": -5.3}, {"order": "spins opposed in half of the U–U pairs at 8.40 Å and none at 8.78 Å", "energy_meV_per_magnetic_atom": -5.0}, {"order": "spins opposed in all of the U–U pairs at 8.40 Å and none at 8.78 Å", "energy_meV_per_magnetic_atom": -4.8}, {"order": "parallel spins", "energy_meV_per_magnetic_atom": 0}]}, "structure": {"cell": {"a": 8.421, "b": 14.537, "c": 8.778, "beta": 108.76}, "sites": [["Rb", "2a", 0, 0, 0], ["Rb", "4g", 0, 0.3233, 0], ["Ba", "4h", 0, 0.1653, 0.5], ["U", "2d", 0, 0.5, 0.5], ["Te", "4i", 0.2807, 0, 0.7137], ["Te", "8j", 0.2174, 0.3524, 0.7107]], "relaxed_in": "r²SCAN+rVV10", "starting_structure": "a calculated one from the Alexandria database"}, "ground_state": {"method": "r²SCAN+rVV10", "program": "dft", "energy_above_hull_meV_per_atom": 5}, "notes_on_the_results": {"notes": ["By their coarse meshes of k-points, the list's energies can be several meV off.", "Spins are opposed in all of the U–U pairs at 8.40 Å and in none at 8.42 Å. With its spins parallel, the net moment is 1.00 μB per formula unit, which counts the spin outside the spheres too.", "This is the lowest state found from seven collinear starts. The list's distances and energies, per U, are from rougher runs with fewer k-points, on the structure relaxed from parallel spins. With the full k-points, and relaxed only where that promised a gain, this state lies 5.4 meV per U below parallel spins. Relaxing this order promised next to no gain, so its structure is the one to which the parallel start relaxed. The list leaves out further states, from −2.8 up."]}}